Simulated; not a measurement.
{"material": "amorphous Al₅₂Ca₃₅Si₁₃ oxide", "family": "silicate glasses and oxynitrides", "design": {"base": "Al", "second": "Ca", "second_percent": 35, "third": "Si", "third_percent": 13, "fourth": null, "fourth_percent": 0, "nitrogen": 0}, "nominal_atomic_percent": {"Al": 21.76, "Ca": 14.64, "O": 58.16, "Si": 5.44}, "method": "One cell of this glass, which learned potentials quenched from the melt and DFT then relaxed. One cell's values scatter about the glass's. Springs kept the hot anions from pairing. So fast a quench leaves more disorder than a real glass has, and the composition may really crystallise or unmix. VASP then calculated the cells in r²SCAN+rVV10 at one k-point, without spin. A cell counts as relaxed if no force is over 0.15 eV/Å. A learned potential proposes how the ions follow a strain or a field, and directions in which it slides are pinned. That can leave one cell's modulus a fifth too high. The moduli are Voigt's averages, an upper bound. Neighbours are counted within 1.32 times the cation's usual distance to its three nearest anions, and their means are over the cations. The mean bond length averages each kind of bond's median. The formation energy is from the elements' crystals and molecules, whose runs had their own cutoff and k-meshes, with no correction. The electrons' responses are plain r²SCAN's. The spectrum is of independent electrons on a finer mesh, with the empty bands raised by HSE06's shift. Tauc's line is fitted where α is 30,000 to 200,000 per cm, and no gap is given where it ends well below the cells' lowest transitions. The index is at 633 nm, from ε∞ in a finite field, with that spectrum's dispersion.", "check_against_measurements": {"summary": "Against measurements on dense films and bulk glasses of oxides and oxynitrides, this method's mean error, and its root-mean-square error in a change, were: density 1% low and 5% (45 cases); Young's modulus 18% low and 21% (29 cases); index 1% high and 3% (34 cases); dielectric constant κ 3% low and 37% (76 cases); Tauc gap 13% low and 23% (31 cases, and 1 with no value). Over amorphous materials of all sorts, they were 1% high and 2% for 50 bond lengths, and 1% high and 13% for 53 coordination numbers. No formation energy or thermal conductivity was compared.", "properties": {"density": {"bar": "met", "least_change_taken_as_resolved": "12%"}, "Young's modulus": {"bar": "missed, with an error in a change of 21% (23% among films), against a bar of 11% and 64% for predicting no change", "least_change_taken_as_resolved": "26%"}, "refractive index": {"bar": "missed, with an error in a change of 4.1% among films, against a bar of 3.5% and 19% for predicting no change", "least_change_taken_as_resolved": "7%"}, "dielectric constant κ": {"bar": "missed, with an error in a change of 37% (45% among films), against a bar of 15% and 90% for predicting no change", "least_change_taken_as_resolved": "45%"}, "Tauc gap": {"bar": "missed, with an error in a change of 23%, against a bar of 9% and 39% for predicting no change", "least_change_taken_as_resolved": "26%"}, "mean bond length": {"bar": "missed, with an error in a change of 2.7% among films, against a bar of 2% and 22% for predicting no change", "least_change_taken_as_resolved": "4%"}, "mean coordination number": {"bar": "missed, with an error in a change of 13% (15% among films), against a bar of 10% and 69% for predicting no change", "least_change_taken_as_resolved": "17%"}}}, "atoms_in_the_cell": {"Al": 22, "Ca": 15, "O": 60, "Si": 6}, "density_g_per_cm3": 2.912, "youngs_modulus_gpa": 108.144, "mean_coordination": 4.907, "mean_bond_length_angstrom": 2.029, "formation_energy_ev_per_atom": -3.243, "static_dielectric_constant": 9.6, "refractive_index": 1.669, "tauc_gap_ev": 5.266, "bulk_modulus_gpa": 82.156, "shear_modulus_gpa": 42.223, "electronic_dielectric_constant": 2.736, "hse06_gap_between_levels_at_gamma_ev": 5.046, "failures": [], "structure_from_the_learned_potential": {"cubic_cell_side_angstrom": 11.02, "positions_angstrom": {"Al": [[8.714, 9.647, 10.535], [2.644, 4.345, 1.706], [11.009, 7.637, 9.103], [4.448, 3.276, 8.392], [7.685, 2.152, 4.013], [7.751, 1.567, 1.322], [1.855, 2.155, 3.95], [0.372, 4.422, 5.131], [4.805, 5.347, 3.597], [4.462, 1.923, 0.236], [6.1, 8.426, 8.824], [2.003, 5.511, 7.574], [10.162, 8.393, 4.89], [7.406, 9.105, 5.951], [1.96, 0.536, 1.617], [9.727, 6.046, 3.154], [2.916, 8.595, 7.909], [10.93, 10.206, 8.29], [9.933, 4.703, 7.855], [9.279, 11.01, 5.575], [8.115, 7.103, 7.63], [7.558, 4.621, 1.834]], "Ca": [[4.93, 0.303, 3.268], [7.461, 3.214, 9.747], [5.21, 5.886, 6.93], [5.145, 5.372, 10.91], [11.014, 8.89, 1.527], [10.705, 2.128, 7.078], [10.619, 3.483, 1.797], [7.318, 1.938, 6.878], [4.416, 0.26, 8.247], [3.843, 9.07, 0.458], [2.44, 7.067, 4.746], [7.759, 9.457, 2.568], [8.703, 6.5, 10.779], [1.859, 3.241, 9.837], [1.906, 10.315, 5.21]], "O": [[7.276, 4.839, 0.128], [3.46, 1.853, 4.645], [4.379, 8.695, 9.04], [8.924, 3.291, 8.076], [3.769, 9.303, 4.222], [7.049, 9.718, 9.547], [6.639, 1.172, 8.923], [9.838, 4.751, 6.032], [0.522, 4.086, 8.114], [0.802, 8.44, 5.32], [1.152, 8.888, 8.496], [9.339, 2.04, 0.228], [6.465, 9.104, 4.484], [4.716, 4.259, 5.05], [1.495, 5.44, 5.909], [6.49, 8.167, 7.12], [10.213, 7.668, 3.273], [8.315, 5.908, 4.168], [1.36, 6.327, 9.071], [8.898, 8.053, 6.215], [9.342, 9.849, 4.309], [3.112, 7.007, 7.145], [0.888, 1.57, 0.459], [0.246, 7.304, 10.906], [7.693, 0.019, 0.314], [7.799, 10.702, 6.496], [10.875, 0.809, 9.154], [9.185, 5.386, 1.659], [7.55, 5.675, 6.744], [3.025, 10.132, 7.104], [5.978, 1.805, 4.684], [1.743, 3.135, 2.539], [1.409, 0.584, 3.311], [7.135, 7.06, 9.201], [10.155, 10.543, 0.244], [9.012, 1.633, 5.135], [1.921, 9.903, 1.101], [5.392, 8.782, 2.243], [3.812, 2.063, 9.517], [9.701, 6.408, 8.464], [7.381, 0.709, 2.846], [3.224, 5.489, 2.875], [10.699, 10.873, 6.67], [6.257, 2.066, 0.442], [3.77, 3.647, 0.53], [4.966, 10.989, 10.592], [7.529, 3.617, 5.143], [3.152, 4.366, 8.159], [9.748, 9.057, 9.089], [4.92, 6.931, 4.412], [10.961, 4.908, 3.548], [3.642, 1.077, 1.561], [3.073, 6.872, 0.073], [5.997, 5.056, 2.418], [1.355, 4.909, 0.455], [0.835, 2.743, 5.235], [5.728, 4.326, 8.8], [8.665, 8.446, 0.753], [4.825, 2.328, 6.916], [8.136, 3.023, 2.438]], "Si": [[1.613, 6.364, 10.723], [10.544, 0.995, 10.775], [4.718, 2.645, 5.301], [5.094, 8.463, 3.821], [8.262, 4.98, 5.464], [6.51, 0.181, 10.195]]}}, "structure_relaxed_by_dft": {"cubic_cell_side_angstrom": 10.983, "positions_angstrom": {"Al": [[8.669, 9.607, 10.507], [2.638, 4.332, 1.693], [10.966, 7.614, 9.075], [4.441, 3.257, 8.361], [7.663, 2.159, 3.996], [7.739, 1.564, 1.32], [1.84, 2.135, 3.926], [0.374, 4.392, 5.112], [4.775, 5.332, 3.592], [4.438, 1.905, 0.234], [6.074, 8.405, 8.802], [1.986, 5.482, 7.544], [10.156, 8.355, 4.901], [7.385, 9.079, 5.922], [1.948, 0.528, 1.603], [9.719, 6.028, 3.143], [2.895, 8.565, 7.884], [10.884, 10.165, 8.253], [9.905, 4.692, 7.824], [9.253, 10.978, 5.528], [8.082, 7.089, 7.611], [7.533, 4.619, 1.834]], "Ca": [[4.925, 0.295, 3.259], [7.45, 3.21, 9.709], [5.177, 5.867, 6.916], [5.141, 5.367, 10.848], [10.978, 8.865, 1.54], [10.664, 2.115, 7.053], [10.59, 3.478, 1.759], [7.292, 1.934, 6.852], [4.412, 0.241, 8.23], [3.829, 9.032, 0.454], [2.417, 7.065, 4.737], [7.71, 9.44, 2.546], [8.682, 6.477, 10.745], [1.854, 3.224, 9.789], [1.912, 10.308, 5.199]], "O": [[7.252, 4.819, 0.128], [3.443, 1.818, 4.618], [4.353, 8.663, 9.016], [8.902, 3.28, 8.048], [3.731, 9.267, 4.187], [7.012, 9.696, 9.535], [6.629, 1.177, 8.893], [9.806, 4.741, 6.009], [0.535, 4.083, 8.074], [0.816, 8.442, 5.383], [1.146, 8.867, 8.482], [9.305, 2.034, 0.217], [6.418, 9.102, 4.472], [4.678, 4.237, 5.032], [1.484, 5.43, 5.878], [6.467, 8.154, 7.099], [10.315, 7.609, 3.298], [8.299, 5.933, 4.155], [1.356, 6.312, 9.039], [8.87, 8.025, 6.202], [9.301, 9.783, 4.283], [3.101, 6.981, 7.125], [0.892, 1.566, 0.446], [0.235, 7.278, 10.879], [7.668, 0.005, 0.342], [7.773, 10.68, 6.452], [10.838, 0.801, 9.112], [9.158, 5.382, 1.651], [7.514, 5.663, 6.726], [3.028, 10.101, 7.078], [5.96, 1.801, 4.66], [1.741, 3.117, 2.521], [1.372, 0.571, 3.286], [7.104, 7.037, 9.182], [10.116, 10.502, 0.247], [8.998, 1.641, 5.104], [1.909, 9.864, 1.071], [5.373, 8.727, 2.225], [3.793, 2.049, 9.48], [9.669, 6.389, 8.433], [7.367, 0.712, 2.844], [3.197, 5.483, 2.865], [10.654, 10.834, 6.637], [6.244, 2.026, 0.412], [3.771, 3.634, 0.523], [4.932, 10.96, 10.565], [7.498, 3.622, 5.109], [3.158, 4.36, 8.132], [9.703, 9.023, 9.062], [4.902, 6.905, 4.418], [10.9, 4.837, 3.529], [3.627, 1.073, 1.571], [3.064, 6.834, 0.088], [5.974, 5.051, 2.417], [1.338, 4.876, 0.448], [0.85, 2.72, 5.235], [5.724, 4.307, 8.764], [8.631, 8.406, 0.772], [4.806, 2.305, 6.893], [8.109, 3.021, 2.419]], "Si": [[1.598, 6.337, 10.69], [10.511, 0.986, 10.73], [4.691, 2.626, 5.279], [5.065, 8.428, 3.807], [8.233, 4.983, 5.442], [6.483, 0.211, 10.192]]}}, "run_times": ["melt and quench on the learned potential PET-MAD-S 1.6 (with VASP's single points, to correct its pressure), 6 runs (100 to 103 atoms): 6,328 to 8,104 s each on 4 vCPUs (AMD EPYC).", "r²SCAN+rVV10 relaxation in VASP, 6 runs (100 to 103 atoms): 251 to 559 s each on 16 vCPUs (AMD EPYC, Intel Xeon).", "r²SCAN response to a field in VASP, 4 runs (100 to 103 atoms): 1,422 to 1,645 s each on 16 vCPUs (AMD EPYC).", "r²SCAN+rVV10 force constants in VASP, 4 runs (100 to 103 atoms): 692 to 1,077 s each on 16 vCPUs (AMD EPYC, Intel Xeon).", "r²SCAN+rVV10 elastic constants in VASP, 6 runs (100 to 103 atoms): 770 to 1,241 s each on 16 vCPUs (AMD EPYC, Intel Xeon).", "HSE06 levels in VASP, 4 runs (100 to 103 atoms): 126 to 193 s each on 16 vCPUs (AMD EPYC, Intel Xeon).", "r²SCAN optical spectrum in VASP, 4 runs (100 to 103 atoms): 624 to 842 s each on 16 vCPUs (AMD EPYC)."]}